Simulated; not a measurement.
{"material": "amorphous SiO₂/largely crystalline HfO₂ with an oxide layer of 75% Rb and 25% Y", "family": "dipole layers between amorphous silica and largely crystalline hafnia", "design": {"dopant": "Rb", "codopant": "Y", "share": 25}, "added_cations_1e14_per_cm2": {"Rb": 5.44, "Y": 1.81}, "method": "Learned potentials made this structure. NEP89 quenched the two films, and PET-MAD relaxed them, and then, with every mass set to 25 u, melted the middle of the stack at 5000 K, held it at 3200 K for 4.5 ps, cooled it to 1400 K in 9 ps and then to 100 K, and relaxed it. r²SCAN at 500 eV (PAW, Γ point, dipole correction) then relaxed it for up to 12 steps, towards 0.12 eV/Å. Atoms tagged 0 stayed where the potentials put them, and those tagged 2 moved as one body. The undoped stacks' and crystalline oxides' values were calculated beforehand in the DFT code, with the same PAW files. A threshold shift is the vacuum step of a blank, which is the same stack with a layer of HfO₂, less this stack's.", "check_against_measurements": "This method missed its check: for six elements, differences between mean shifts were 0.32 V off, where 0.25 was allowed and predicting no change gives 0.44. That supports a large change's direction, and not its size. The other quantities are unchecked. No measured shift was compared for Rb. Measured with Y alone, in other stacks: −0.14 V for 0.1 nm of its oxide, and −0.22 V for 0.7 nm (Zheng et al., IEEE Transactions on Electron Devices, 2022).", "limits": "There is no silicon channel, gate metal or fixed charge, and the layer was put at the interface by hand. The potentials have no explicit long-range electrostatics. PET-MAD's energies favour large dipoles more than r²SCAN's do, so it probably exaggerates differences between layers. The slab's free faces can set its gap. The melt's height is fixed by an assumed volume for each oxide, which the added thickness mostly repeats.", "note": "This is one small glass. Its step scatters from glass to glass by 0.6 to 1.2 V, depending on the layer, so only the mean of many is a prediction. A state's shares are as the DFT code divides it among the atoms, and another division would give other shares.", "zero_of_the_shifts": "The blank only adds HfO₂ to HfO₂, which should shift nothing, yet its vacuum step lies 0.26 ± 0.05 V from that of the stack with no layer, for an unknown cause. So the zero of these shifts is unsure by about that much, and those from the blank were mostly more negative than the measured ones.", "threshold_shift_of_all_cells_V": {"mean": -1.668, "standard_error": 0.107, "cells": 122, "mean_from_the_stack_with_no_layer": -1.406}, "r2SCAN": {"vacuum_step_hafnia_less_silica_eV": 2.593, "slab_gap_eV": 1.751, "highest_filled_state_shares": {"Si": 0.0, "O": 0.96, "Hf": 0.04, "Y": 0.0, "Rb": 0.0}, "lowest_empty_state_shares": {"Si": 0.29, "O": 0.67, "Hf": 0.0, "Y": 0.0, "Rb": 0.04}, "threshold_shift_V": -4.425, "largest_force_left_eV_per_angstrom": 0.078, "dopants": {"Rb": {"effective_coordination_number": 5.4, "oxygen_bond_angstrom": 2.932, "share_of_its_oxygens_on_Si": 0.72, "share_of_its_oxygens_on_Hf": 0.38}, "Y": {"effective_coordination_number": 5.81, "oxygen_bond_angstrom": 2.244, "share_of_its_oxygens_on_Si": 0.25, "share_of_its_oxygens_on_Hf": 0.75}}, "Si_O_Si_bridges": 44, "oxygens_on_one_Si": 8, "O_O_bonds": 0}, "structure_from_the_learned_potentials": {"cell_angstrom": [10.5, 10.5, 30.0], "elements": "Si O O O O Si O Si O O O O O O O O Si O O O O Si Si O Si Si Si Si O O O O O O O O O Si O O O Si Si O O O Si O Si Si Si Si O O Si O O O O O O O Si Si O O Si Si O Si O O Hf O O O Hf O O Hf O Hf Hf Hf O O O Hf Hf Hf O O O O O O O O O O O Hf O Hf Hf O O O Hf Hf O Hf O Hf O O O O O Hf Hf O O O O O Hf O O O O Hf Hf O Hf O O O O O O O Hf Hf Y O O O O Rb Y Rb O O Rb Rb Rb Rb", "tags": "11111001100110100000000001110111011111111100100110011011011010110000000121211111112121121212121212212222112111111121222221222111221221112222122211111111111111", "positions_angstrom": [[1.493, 9.551, 11.721], [3.201, 3.408, 11.446], [9.183, 4.954, 13.896], [1.721, 7.937, 11.556], [4.096, 0.16, 10.598], [8.188, 0.898, 7.1], [1.486, 5.811, 5.451], [4.235, 0.013, 12.241], [8.203, 7.515, 13.528], [5.612, 6.841, 7.447], [10.018, 4.666, 8.71], [8.424, 3.504, 10.462], [1.791, 5.413, 12.48], [2.063, 1.444, 8.071], [8.69, 9.388, 10.785], [3.98, 1.221, 6.122], [5.26, 0.381, 6.693], [0.76, 6.857, 7.766], [5.217, 0.581, 8.294], [10.128, 4.132, 6.204], [8.543, 2.496, 7.426], [6.962, 6.324, 8.246], [1.515, 7.2, 6.36], [6.756, 0.891, 6.288], [4.861, 9.972, 9.402], [1.015, 6.464, 11.49], [9.75, 2.55, 10.744], [1.811, 3.789, 12.302], [9.312, 0.175, 6.126], [4.718, 1.525, 12.644], [7.486, 5.55, 11.956], [2.892, 4.997, 15.305], [3.102, 7.544, 6.574], [0.115, 9.796, 12.507], [3.758, 2.451, 15.805], [2.677, 10.18, 12.632], [6.24, 9.37, 9.981], [2.829, 6.39, 16.166], [1.453, 10.341, 10.291], [10.4, 1.812, 9.423], [6.56, 5.339, 9.515], [4.614, 3.077, 12.235], [1.259, 4.335, 6.164], [4.125, 8.691, 8.709], [9.954, 6.486, 11.777], [7.865, 5.227, 7.38], [2.407, 1.551, 6.441], [8.251, 10.408, 13.441], [8.748, 6.133, 12.946], [0.943, 5.465, 8.587], [9.067, 4.085, 7.459], [7.756, 9.187, 9.473], [5.863, 3.56, 11.292], [0.387, 9.993, 7.99], [9.105, 10.302, 12.12], [4.588, 3.873, 13.653], [1.448, 0.438, 5.745], [9.189, 1.373, 11.658], [2.074, 3.119, 13.76], [7.754, 7.709, 8.679], [0.492, 3.294, 11.504], [8.077, 10.421, 8.445], [7.161, 4.498, 10.822], [3.349, 3.559, 14.755], [0.643, 8.482, 5.807], [5.111, 9.277, 6.368], [0.287, 9.986, 6.367], [4.492, 8.036, 7.252], [2.027, 2.975, 5.707], [0.948, 0.635, 8.991], [1.867, 4.512, 7.667], [5.216, 9.418, 12.788], [8.429, 9.724, 23.011], [3.507, 2.685, 20.972], [4.548, 9.717, 24.497], [5.976, 2.903, 20.17], [4.905, 1.029, 20.454], [4.004, 6.422, 17.29], [8.622, 2.736, 20.815], [4.646, 8.416, 16.749], [3.7, 1.381, 18.813], [7.373, 9.628, 19.249], [0.594, 0.963, 24.108], [4.934, 1.246, 17.04], [7.314, 0.975, 22.727], [3.389, 6.185, 20.885], [5.713, 10.246, 15.981], [5.846, 0.97, 24.121], [9.79, 7.859, 20.335], [3.186, 6.208, 23.016], [6.44, 2.624, 17.111], [1.739, 9.71, 24.535], [8.645, 9.642, 20.901], [4.548, 6.212, 24.498], [3.102, 8.028, 19.078], [1.741, 6.208, 24.535], [3.072, 7.729, 15.316], [6.994, 6.224, 24.549], [1.743, 2.709, 24.534], [3.544, 4.387, 18.969], [4.598, 4.468, 22.533], [0.596, 7.961, 24.112], [4.594, 0.965, 22.536], [0.595, 4.461, 24.111], [2.153, 2.813, 19.389], [8.623, 8.141, 18.747], [4.551, 2.72, 24.49], [5.837, 6.234, 20.142], [4.83, 4.584, 20.488], [2.283, 6.061, 18.944], [1.014, 4.331, 18.737], [7.513, 2.51, 18.859], [3.413, 10.009, 20.754], [9.911, 4.439, 20.257], [9.841, 0.975, 22.524], [3.333, 9.996, 17.152], [9.846, 7.969, 22.528], [4.598, 7.96, 22.539], [9.798, 9.724, 24.482], [5.845, 4.47, 24.123], [8.432, 6.224, 23.016], [5.755, 8.446, 18.481], [7.316, 7.972, 22.731], [6.994, 2.722, 24.543], [6.991, 9.722, 24.54], [0.641, 6.379, 20.054], [4.766, 7.925, 20.316], [0.729, 2.847, 20.759], [2.068, 0.96, 22.72], [9.8, 6.219, 24.49], [8.751, 4.06, 18.611], [8.43, 2.725, 23.012], [3.184, 9.711, 23.018], [6.072, 0.706, 18.76], [2.404, 10.011, 18.985], [1.185, 1.16, 18.709], [9.843, 4.472, 22.527], [2.072, 7.959, 22.726], [7.316, 4.477, 22.732], [2.068, 4.46, 22.721], [0.667, 9.332, 19.814], [9.802, 2.72, 24.484], [5.847, 7.968, 24.125], [3.184, 2.712, 23.013], [6.783, 9.026, 14.261], [5.901, 7.582, 15.512], [5.949, 9.637, 20.747], [1.479, 5.817, 10.04], [8.575, 0.794, 18.725], [4.326, 3.456, 8.745], [10.111, 0.906, 20.315], [0.68, 9.165, 15.656], [8.755, 6.122, 20.912], [1.47, 6.449, 17.045], [7.538, 2.668, 14.248], [7.076, 6.027, 17.559], [10.408, 4.263, 16.227], [4.41, 6.757, 13.088]]}, "structure_after_r2SCAN": {"cell_angstrom": [10.5, 10.5, 30.0], "elements": "Si O O O O Si O Si O O O O O O O O Si O O O O Si Si O Si Si Si Si O O O O O O O O O Si O O O Si Si O O O Si O Si Si Si Si O O Si O O O O O O O Si Si O O Si Si O Si O O Hf O O O Hf O O Hf O Hf Hf Hf O O O Hf Hf Hf O O O O O O O O O O O Hf O Hf Hf O O O Hf Hf O Hf O Hf O O O O O Hf Hf O O O O O Hf O O O O Hf Hf O Hf O O O O O O O Hf Hf Y O O O O Rb Y Rb O O Rb Rb Rb Rb", "tags": "11111001100110100000000001110111011111111100100110011011011010110000000121211111112121121212121212212222112111111121222221222111221221112222122211111111111111", "positions_angstrom": [[1.467, 9.546, 11.734], [3.205, 3.397, 11.389], [9.162, 4.883, 13.787], [1.707, 7.938, 11.53], [4.07, 0.154, 10.574], [8.188, 0.898, 7.1], [1.486, 5.811, 5.451], [4.22, -0.012, 12.225], [8.274, 7.507, 13.52], [5.612, 6.841, 7.447], [10.018, 4.666, 8.71], [8.402, 3.489, 10.425], [1.792, 5.383, 12.448], [2.063, 1.444, 8.071], [8.703, 9.364, 10.763], [3.98, 1.221, 6.122], [5.26, 0.381, 6.693], [0.76, 6.857, 7.766], [5.217, 0.581, 8.294], [10.128, 4.132, 6.204], [8.543, 2.496, 7.426], [6.962, 6.324, 8.246], [1.515, 7.2, 6.36], [6.756, 0.891, 6.288], [4.861, 9.972, 9.402], [1.024, 6.453, 11.482], [9.736, 2.538, 10.708], [1.801, 3.762, 12.244], [9.312, 0.175, 6.126], [4.726, 1.5, 12.59], [7.483, 5.599, 11.888], [2.733, 4.868, 15.231], [3.102, 7.544, 6.574], [0.086, 9.774, 12.511], [3.643, 2.316, 15.709], [2.661, 10.184, 12.61], [6.243, 9.374, 9.961], [2.707, 6.296, 16.044], [1.421, 10.345, 10.295], [10.388, 1.819, 9.364], [6.547, 5.324, 9.491], [4.598, 3.056, 12.222], [1.259, 4.335, 6.164], [4.125, 8.691, 8.709], [9.959, 6.46, 11.722], [7.865, 5.227, 7.38], [2.407, 1.551, 6.441], [8.166, 10.412, 13.371], [8.754, 6.119, 12.906], [0.943, 5.465, 8.587], [9.067, 4.085, 7.459], [7.76, 9.183, 9.475], [5.854, 3.566, 11.29], [0.387, 9.993, 7.99], [9.084, 10.286, 12.11], [4.532, 3.826, 13.64], [1.448, 0.438, 5.745], [9.211, 1.336, 11.596], [2.026, 3.011, 13.653], [7.754, 7.709, 8.679], [0.492, 3.302, 11.408], [8.077, 10.421, 8.445], [7.152, 4.495, 10.816], [3.26, 3.459, 14.704], [0.643, 8.482, 5.807], [5.111, 9.277, 6.368], [0.287, 9.986, 6.367], [4.492, 8.036, 7.252], [2.027, 2.975, 5.707], [0.948, 0.635, 8.991], [1.867, 4.512, 7.667], [5.202, 9.376, 12.719], [8.306, 9.619, 22.851], [3.396, 2.578, 20.809], [4.425, 9.612, 24.337], [5.858, 2.802, 20.019], [4.798, 0.924, 20.326], [3.918, 6.304, 17.117], [8.506, 2.618, 20.628], [4.534, 8.304, 16.642], [3.602, 1.27, 18.665], [7.283, 9.522, 19.096], [0.471, 0.857, 23.948], [4.85, 1.13, 16.957], [7.19, 0.87, 22.568], [3.277, 6.094, 20.711], [5.672, 10.145, 15.881], [5.722, 0.865, 23.962], [9.679, 7.748, 20.189], [3.063, 6.103, 22.857], [6.325, 2.525, 16.97], [1.616, 9.605, 24.376], [8.54, 9.529, 20.729], [4.425, 6.106, 24.339], [3.043, 7.927, 18.879], [1.617, 6.102, 24.376], [2.932, 7.608, 15.152], [6.87, 6.118, 24.39], [1.62, 2.604, 24.375], [3.434, 4.283, 18.818], [4.475, 4.362, 22.374], [0.473, 7.856, 23.952], [4.471, 0.86, 22.376], [0.472, 4.355, 23.951], [2.039, 2.704, 19.245], [8.544, 8.056, 18.557], [4.428, 2.614, 24.331], [5.729, 6.122, 20.0], [4.717, 4.47, 20.345], [2.18, 5.954, 18.839], [0.909, 4.238, 18.599], [7.424, 2.408, 18.75], [3.298, 9.902, 20.596], [9.799, 4.338, 20.11], [9.718, 0.869, 22.364], [3.252, 9.887, 16.988], [9.722, 7.864, 22.369], [4.475, 7.855, 22.379], [9.675, 9.619, 24.322], [5.722, 4.365, 23.964], [8.308, 6.118, 22.857], [5.668, 8.333, 18.322], [7.193, 7.867, 22.571], [6.871, 2.616, 24.384], [6.868, 9.616, 24.381], [0.54, 6.274, 19.927], [4.672, 7.813, 20.181], [0.613, 2.735, 20.6], [1.944, 0.855, 22.56], [9.676, 6.113, 24.33], [8.654, 3.946, 18.43], [8.306, 2.619, 22.853], [3.061, 9.606, 22.858], [5.983, 0.607, 18.634], [2.303, 9.893, 18.842], [1.085, 1.048, 18.552], [9.72, 4.367, 22.368], [1.949, 7.854, 22.567], [7.193, 4.372, 22.573], [1.945, 4.354, 22.562], [0.573, 9.203, 19.631], [9.678, 2.615, 24.324], [5.724, 7.862, 23.966], [3.061, 2.607, 22.853], [6.748, 8.98, 14.266], [5.774, 7.481, 15.338], [5.844, 9.522, 20.593], [1.507, 5.826, 10.018], [8.476, 0.684, 18.554], [4.307, 3.456, 8.801], [10.012, 0.79, 20.162], [0.513, 8.949, 15.746], [8.642, 6.015, 20.723], [1.356, 6.38, 16.924], [7.47, 2.629, 14.432], [6.983, 5.936, 17.457], [10.34, 4.175, 16.15], [4.423, 6.683, 13.062]]}, "run_times": ["melt and quench of 2 cells with the learned potential PET-MAD, 64 runs (158 atoms): 3,027 to 5,849 s each on 4 vCPUs (AMD EPYC).", "r²SCAN relaxation, 123 runs (158 atoms): 144 to 1,060 s each on 16 vCPUs (AMD EPYC, Intel Xeon).", "HSE06 single point, 4 runs (158 atoms): 428 to 952 s each on 16 vCPUs (AMD EPYC, Intel Xeon)."]}